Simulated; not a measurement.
{"series": "A free film of polar orthorhombic (Pca2₁) Hf0.5Zr0.5O2 with (100) faces, 6 layers of cations thick, at its crystal's own lattice, with n × (O replaced by 2 F) on each face of the cell", "what_changes": "the number n", "about": "These values are gathered from the members' own records, and the series may have further members that aren't given here. A pair of members is compared in the methods that have both. The methods disagree on it if two put it in opposite orders, each by more than any stated margin, and it's otherwise too close to tell if one is within that margin. Signs are counted likewise. A percentage is null where the mean size is within the margin. Agreement between methods doesn't show that they're right.", "quantities": [{"quantity": "the mean surface energy of its two faces, against free HF and H2O at 0 K, in J/m²", "methods_and_checks": ["Single points, in VASP unless another code is named, on r²SCAN+rVV10 structures that the learned potential PET-MAD searched, at 0 K with static nuclei. One-shot HSE06 is HSE06's energy and levels on r²SCAN+rVV10's orbitals, without self-consistency. It hasn't been checked against measurements. A search with twice the effort, from another seed, found a lower form, by over 0.02 J/m², in 3 of 34 films with an ending or moved ions that keep their phase. The largest gain was 0.09 J/m², or 8% of their mean surface energy. The records give the forms so found, but a film with no such start may have missed as much."], "members": [{"member": "n = 1", "note": "The bare film that its change counts from is only metastable, 0.04 J/m² over one that has left the phase, in r²SCAN+rVV10.", "r²SCAN+rVV10": 0.132, "r²SCAN": -0.072, "PBEsol": 0.007, "LDA": 0.043, "one-shot HSE06": -0.07, "HSE06": -0.073}, {"member": "n = 2", "note": "The bare film that its change counts from is only metastable, 0.04 J/m² over one that has left the phase, in r²SCAN+rVV10.", "r²SCAN+rVV10": -1.089, "r²SCAN": -1.237, "PBEsol": -1.025, "LDA": -1.154, "one-shot HSE06": -1.088, "HSE06": -1.093}], "agreement": {"margin": 0.02, "all methods": {"on_each_member's_sign": {"agree": 1, "disagree": 1}, "on_each_pair's_order": {"agree": 1, "disagree": 0}}, "r²SCAN against r²SCAN+rVV10": {"on_each_member's_sign": {"agree": 1, "disagree": 1}, "on_each_pair's_order": {"agree": 1, "disagree": 0}, "mean_difference": -0.176, "mean_absolute_difference_as_percent_of_the_mean_size": 28.8, "mean_absolute_difference_in_changes_between_members_as_percent_of_their_mean_size": 4.6}, "PBEsol against r²SCAN+rVV10": {"on_each_member's_sign": {"agree": 1, "disagree": 0, "too_close_to_tell": 1}, "on_each_pair's_order": {"agree": 1, "disagree": 0}, "mean_difference": -0.0305, "mean_absolute_difference_as_percent_of_the_mean_size": 15.5, "mean_absolute_difference_in_changes_between_members_as_percent_of_their_mean_size": 15.5}, "LDA against r²SCAN+rVV10": {"on_each_member's_sign": {"agree": 2, "disagree": 0}, "on_each_pair's_order": {"agree": 1, "disagree": 0}, "mean_difference": -0.077, "mean_absolute_difference_as_percent_of_the_mean_size": 12.6, "mean_absolute_difference_in_changes_between_members_as_percent_of_their_mean_size": 2.0}, "one-shot HSE06 against r²SCAN+rVV10": {"on_each_member's_sign": {"agree": 1, "disagree": 1}, "on_each_pair's_order": {"agree": 1, "disagree": 0}, "mean_difference": -0.101, "mean_absolute_difference_as_percent_of_the_mean_size": 16.6, "mean_absolute_difference_in_changes_between_members_as_percent_of_their_mean_size": 16.6}, "HSE06 against r²SCAN+rVV10": {"on_each_member's_sign": {"agree": 1, "disagree": 1}, "on_each_pair's_order": {"agree": 1, "disagree": 0}, "mean_difference": -0.105, "mean_absolute_difference_as_percent_of_the_mean_size": 17.1, "mean_absolute_difference_in_changes_between_members_as_percent_of_their_mean_size": 16.5}}}, {"quantity": "the film's energy over the compound's usual crystal, against free HF and H2O at 0 K, in meV per cation", "methods_and_checks": ["Single points, in VASP unless another code is named, on r²SCAN+rVV10 structures that the learned potential PET-MAD searched, at 0 K with static nuclei. One-shot HSE06 is HSE06's energy and levels on r²SCAN+rVV10's orbitals, without self-consistency. It hasn't been checked against measurements. A search with twice the effort, from another seed, found a lower form, by over 0.02 J/m², in 3 of 34 films with an ending or moved ions that keep their phase. The largest gain was 0.09 J/m², or 8% of their mean surface energy. The records give the forms so found, but a film with no such start may have missed as much."], "members": [{"member": "n = 1", "note": "The bare film that its change counts from is only metastable, 0.04 J/m² over one that has left the phase, in r²SCAN+rVV10.", "r²SCAN+rVV10": 73.8, "r²SCAN": 35.6, "PBEsol": 57.0, "LDA": 54.7, "one-shot HSE06": 47.6, "HSE06": 47.2}, {"member": "n = 2", "note": "The bare film that its change counts from is only metastable, 0.04 J/m² over one that has left the phase, in r²SCAN+rVV10.", "r²SCAN+rVV10": -250.3, "r²SCAN": -273.5, "PBEsol": -216.8, "LDA": -262.8, "one-shot HSE06": -222.5, "HSE06": -223.3}], "agreement": {"margin": 3.0, "all methods": {"on_each_member's_sign": {"agree": 2, "disagree": 0}, "on_each_pair's_order": {"agree": 1, "disagree": 0}}, "r²SCAN against r²SCAN+rVV10": {"on_each_member's_sign": {"agree": 2, "disagree": 0}, "on_each_pair's_order": {"agree": 1, "disagree": 0}, "mean_difference": -30.7, "mean_absolute_difference_as_percent_of_the_mean_size": 18.9, "mean_absolute_difference_in_changes_between_members_as_percent_of_their_mean_size": 4.6}, "PBEsol against r²SCAN+rVV10": {"on_each_member's_sign": {"agree": 2, "disagree": 0}, "on_each_pair's_order": {"agree": 1, "disagree": 0}, "mean_difference": 8.35, "mean_absolute_difference_as_percent_of_the_mean_size": 15.5, "mean_absolute_difference_in_changes_between_members_as_percent_of_their_mean_size": 15.5}, "LDA against r²SCAN+rVV10": {"on_each_member's_sign": {"agree": 2, "disagree": 0}, "on_each_pair's_order": {"agree": 1, "disagree": 0}, "mean_difference": -15.8, "mean_absolute_difference_as_percent_of_the_mean_size": 9.8, "mean_absolute_difference_in_changes_between_members_as_percent_of_their_mean_size": 2.0}, "one-shot HSE06 against r²SCAN+rVV10": {"on_each_member's_sign": {"agree": 2, "disagree": 0}, "on_each_pair's_order": {"agree": 1, "disagree": 0}, "mean_difference": 0.8, "mean_absolute_difference_as_percent_of_the_mean_size": 16.7, "mean_absolute_difference_in_changes_between_members_as_percent_of_their_mean_size": 16.7}, "HSE06 against r²SCAN+rVV10": {"on_each_member's_sign": {"agree": 2, "disagree": 0}, "on_each_pair's_order": {"agree": 1, "disagree": 0}, "mean_difference": 0.2, "mean_absolute_difference_as_percent_of_the_mean_size": 16.5, "mean_absolute_difference_in_changes_between_members_as_percent_of_their_mean_size": 16.5}}}, {"quantity": "the film's gap, in eV", "methods_and_checks": ["Single points, in VASP unless another code is named, on r²SCAN+rVV10 structures that the learned potential PET-MAD searched, at 0 K with static nuclei. One-shot HSE06 is HSE06's energy and levels on r²SCAN+rVV10's orbitals, without self-consistency. The crystals' ionisation energies in HSE06, one-shot or self-consistent, against 9 from photoemission on oxides and GaN: 7% off on average (our mark is 10%), and 3 are too large in size; the changes between them are 71% off (mark 50%), and 24 of 27 go the right way. This missed our marks. A search with twice the effort, from another seed, found a lower form, by over 0.02 J/m², in 3 of 34 films with an ending or moved ions that keep their phase. The largest gain was 0.09 J/m², or 8% of their mean surface energy. The records give the forms so found, but a film with no such start may have missed as much. One-shot gaps are wider than self-consistent ones by 10% in TiO2, 32% in CeO2, and within 5% of them in our other compounds that had both."], "members": [{"member": "n = 1", "note": "The bare film that its change counts from is only metastable, 0.04 J/m² over one that has left the phase, in r²SCAN+rVV10.", "r²SCAN+rVV10": 4.52, "one-shot HSE06": 5.8, "HSE06": 5.67}, {"member": "n = 2", "note": "The bare film that its change counts from is only metastable, 0.04 J/m² over one that has left the phase, in r²SCAN+rVV10.", "r²SCAN+rVV10": 4.54, "one-shot HSE06": 5.78, "HSE06": 5.69}], "agreement": {"margin": 0.05, "all methods": {"on_each_member's_sign": {"agree": 2, "disagree": 0}, "on_each_pair's_order": {"agree": 0, "disagree": 0, "too_close_to_tell": 1}}, "one-shot HSE06 against r²SCAN+rVV10": {"on_each_member's_sign": {"agree": 2, "disagree": 0}, "on_each_pair's_order": {"agree": 0, "disagree": 0, "too_close_to_tell": 1}, "mean_difference": 1.26, "mean_absolute_difference_as_percent_of_the_mean_size": 27.8, "mean_absolute_difference_in_changes_between_members_as_percent_of_their_mean_size": null}, "HSE06 against r²SCAN+rVV10": {"on_each_member's_sign": {"agree": 2, "disagree": 0}, "on_each_pair's_order": {"agree": 0, "disagree": 0, "too_close_to_tell": 1}, "mean_difference": 1.15, "mean_absolute_difference_as_percent_of_the_mean_size": 25.4, "mean_absolute_difference_in_changes_between_members_as_percent_of_their_mean_size": null}}}, {"quantity": "the crystal's ionisation energy through the film's faces, as their mean, in eV", "methods_and_checks": ["Single points, in VASP unless another code is named, on r²SCAN+rVV10 structures that the learned potential PET-MAD searched, at 0 K with static nuclei. One-shot HSE06 is HSE06's energy and levels on r²SCAN+rVV10's orbitals, without self-consistency. The crystals' ionisation energies in HSE06, one-shot or self-consistent, against 9 from photoemission on oxides and GaN: 7% off on average (our mark is 10%), and 3 are too large in size; the changes between them are 71% off (mark 50%), and 24 of 27 go the right way. This missed our marks. A search with twice the effort, from another seed, found a lower form, by over 0.02 J/m², in 3 of 34 films with an ending or moved ions that keep their phase. The largest gain was 0.09 J/m², or 8% of their mean surface energy. The records give the forms so found, but a film with no such start may have missed as much. One-shot gaps are wider than self-consistent ones by 10% in TiO2, 32% in CeO2, and within 5% of them in our other compounds that had both."], "members": [{"member": "n = 1", "note": "The bare film that its change counts from is only metastable, 0.04 J/m² over one that has left the phase, in r²SCAN+rVV10.", "r²SCAN+rVV10": 8.22, "one-shot HSE06": 8.97, "HSE06": 9.01}, {"member": "n = 2", "note": "The bare film that its change counts from is only metastable, 0.04 J/m² over one that has left the phase, in r²SCAN+rVV10.", "r²SCAN+rVV10": 9.41, "one-shot HSE06": 10.16, "HSE06": 10.28}], "agreement": {"margin": 0.05, "all methods": {"on_each_member's_sign": {"agree": 2, "disagree": 0}, "on_each_pair's_order": {"agree": 1, "disagree": 0}}, "one-shot HSE06 against r²SCAN+rVV10": {"on_each_member's_sign": {"agree": 2, "disagree": 0}, "on_each_pair's_order": {"agree": 1, "disagree": 0}, "mean_difference": 0.75, "mean_absolute_difference_as_percent_of_the_mean_size": 8.5, "mean_absolute_difference_in_changes_between_members_as_percent_of_their_mean_size": 0.0}, "HSE06 against r²SCAN+rVV10": {"on_each_member's_sign": {"agree": 2, "disagree": 0}, "on_each_pair's_order": {"agree": 1, "disagree": 0}, "mean_difference": 0.83, "mean_absolute_difference_as_percent_of_the_mean_size": 9.4, "mean_absolute_difference_in_changes_between_members_as_percent_of_their_mean_size": 6.7}}}, {"quantity": "the energy of the change from the bare film, against free HF and H2O at 0 K, in eV for each (O replaced by 2 F)", "methods_and_checks": ["Single points, in VASP unless another code is named, on r²SCAN+rVV10 structures that the learned potential PET-MAD searched, at 0 K with static nuclei. One-shot HSE06 is HSE06's energy and levels on r²SCAN+rVV10's orbitals, without self-consistency. It hasn't been checked against measurements. A search with twice the effort, from another seed, found a lower form, by over 0.02 J/m², in 3 of 34 films with an ending or moved ions that keep their phase. The largest gain was 0.09 J/m², or 8% of their mean surface energy. The records give the forms so found, but a film with no such start may have missed as much."], "members": [{"member": "n = 1", "note": "The bare film that its change counts from is only metastable, 0.04 J/m² over one that has left the phase, in r²SCAN+rVV10.", "r²SCAN+rVV10": -2.772, "r²SCAN": -2.664, "PBEsol": -2.447, "LDA": -2.832, "one-shot HSE06": -2.422, "HSE06": -2.422}, {"member": "n = 2", "note": "The bare film that its change counts from is only metastable, 0.04 J/m² over one that has left the phase, in r²SCAN+rVV10.", "r²SCAN+rVV10": -2.358, "r²SCAN": -2.259, "PBEsol": -2.045, "LDA": -2.368, "one-shot HSE06": -2.021, "HSE06": -2.022}], "agreement": {"margin": 0.03, "all methods": {"on_each_member's_sign": {"agree": 2, "disagree": 0}, "on_each_pair's_order": {"agree": 1, "disagree": 0}}, "r²SCAN against r²SCAN+rVV10": {"on_each_member's_sign": {"agree": 2, "disagree": 0}, "on_each_pair's_order": {"agree": 1, "disagree": 0}, "mean_difference": 0.103, "mean_absolute_difference_as_percent_of_the_mean_size": 4.0, "mean_absolute_difference_in_changes_between_members_as_percent_of_their_mean_size": 2.2}, "PBEsol against r²SCAN+rVV10": {"on_each_member's_sign": {"agree": 2, "disagree": 0}, "on_each_pair's_order": {"agree": 1, "disagree": 0}, "mean_difference": 0.319, "mean_absolute_difference_as_percent_of_the_mean_size": 12.4, "mean_absolute_difference_in_changes_between_members_as_percent_of_their_mean_size": 2.9}, "LDA against r²SCAN+rVV10": {"on_each_member's_sign": {"agree": 2, "disagree": 0}, "on_each_pair's_order": {"agree": 1, "disagree": 0}, "mean_difference": -0.035, "mean_absolute_difference_as_percent_of_the_mean_size": 1.4, "mean_absolute_difference_in_changes_between_members_as_percent_of_their_mean_size": 12.1}, "one-shot HSE06 against r²SCAN+rVV10": {"on_each_member's_sign": {"agree": 2, "disagree": 0}, "on_each_pair's_order": {"agree": 1, "disagree": 0}, "mean_difference": 0.343, "mean_absolute_difference_as_percent_of_the_mean_size": 13.4, "mean_absolute_difference_in_changes_between_members_as_percent_of_their_mean_size": 3.1}, "HSE06 against r²SCAN+rVV10": {"on_each_member's_sign": {"agree": 2, "disagree": 0}, "on_each_pair's_order": {"agree": 1, "disagree": 0}, "mean_difference": 0.343, "mean_absolute_difference_as_percent_of_the_mean_size": 13.4, "mean_absolute_difference_in_changes_between_members_as_percent_of_their_mean_size": 3.4}}}, {"quantity": "the mean surface stress, in N/m", "methods_and_checks": ["Single points, in VASP unless another code is named, on r²SCAN+rVV10 structures that the learned potential PET-MAD searched, at 0 K with static nuclei. One-shot HSE06 is HSE06's energy and levels on r²SCAN+rVV10's orbitals, without self-consistency. It hasn't been checked against measurements. A search with twice the effort, from another seed, found a lower form, by over 0.02 J/m², in 3 of 34 films with an ending or moved ions that keep their phase. The largest gain was 0.09 J/m², or 8% of their mean surface energy. The records give the forms so found, but a film with no such start may have missed as much."], "members": [{"member": "n = 1", "note": "The bare film that its change counts from is only metastable, 0.04 J/m² over one that has left the phase, in r²SCAN+rVV10.", "r²SCAN+rVV10": -0.3}, {"member": "n = 2", "note": "The bare film that its change counts from is only metastable, 0.04 J/m² over one that has left the phase, in r²SCAN+rVV10.", "r²SCAN+rVV10": -0.1}]}, {"quantity": "the vacuum's level beside the polarisation's negative face, over that beside its positive one, in eV", "methods_and_checks": ["Single points, in VASP unless another code is named, on r²SCAN+rVV10 structures that the learned potential PET-MAD searched, at 0 K with static nuclei. One-shot HSE06 is HSE06's energy and levels on r²SCAN+rVV10's orbitals, without self-consistency. It hasn't been checked against measurements. A search with twice the effort, from another seed, found a lower form, by over 0.02 J/m², in 3 of 34 films with an ending or moved ions that keep their phase. The largest gain was 0.09 J/m², or 8% of their mean surface energy. The records give the forms so found, but a film with no such start may have missed as much."], "members": [{"member": "n = 1", "note": "The bare film that its change counts from is only metastable, 0.04 J/m² over one that has left the phase, in r²SCAN+rVV10.", "r²SCAN+rVV10": 0.2, "r²SCAN": 0.2, "PBEsol": 0.18, "LDA": 0.17}, {"member": "n = 2", "note": "The bare film that its change counts from is only metastable, 0.04 J/m² over one that has left the phase, in r²SCAN+rVV10.", "r²SCAN+rVV10": 0.11, "r²SCAN": 0.11, "PBEsol": 0.09, "LDA": 0.1}], "agreement": {"margin": 0.05, "all methods": {"on_each_member's_sign": {"agree": 2, "disagree": 0}, "on_each_pair's_order": {"agree": 1, "disagree": 0}}, "r²SCAN against r²SCAN+rVV10": {"on_each_member's_sign": {"agree": 2, "disagree": 0}, "on_each_pair's_order": {"agree": 1, "disagree": 0}, "mean_difference": 0.0, "mean_absolute_difference_as_percent_of_the_mean_size": 0.0, "mean_absolute_difference_in_changes_between_members_as_percent_of_their_mean_size": 0.0}, "PBEsol against r²SCAN+rVV10": {"on_each_member's_sign": {"agree": 2, "disagree": 0}, "on_each_pair's_order": {"agree": 1, "disagree": 0}, "mean_difference": -0.02, "mean_absolute_difference_as_percent_of_the_mean_size": 12.9, "mean_absolute_difference_in_changes_between_members_as_percent_of_their_mean_size": 0.0}, "LDA against r²SCAN+rVV10": {"on_each_member's_sign": {"agree": 2, "disagree": 0}, "on_each_pair's_order": {"agree": 1, "disagree": 0}, "mean_difference": -0.02, "mean_absolute_difference_as_percent_of_the_mean_size": 12.9, "mean_absolute_difference_in_changes_between_members_as_percent_of_their_mean_size": 22.2}}}, {"quantity": "the polar shift in the film's middle, as a percentage of the crystal's", "methods_and_checks": ["Single points, in VASP unless another code is named, on r²SCAN+rVV10 structures that the learned potential PET-MAD searched, at 0 K with static nuclei. One-shot HSE06 is HSE06's energy and levels on r²SCAN+rVV10's orbitals, without self-consistency. It hasn't been checked against measurements. A search with twice the effort, from another seed, found a lower form, by over 0.02 J/m², in 3 of 34 films with an ending or moved ions that keep their phase. The largest gain was 0.09 J/m², or 8% of their mean surface energy. The records give the forms so found, but a film with no such start may have missed as much."], "members": [{"member": "n = 1", "note": "The bare film that its change counts from is only metastable, 0.04 J/m² over one that has left the phase, in r²SCAN+rVV10.", "r²SCAN+rVV10": 97.0}, {"member": "n = 2", "note": "The bare film that its change counts from is only metastable, 0.04 J/m² over one that has left the phase, in r²SCAN+rVV10.", "r²SCAN+rVV10": 101.0}]}]}